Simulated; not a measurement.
{"formula": "Pb(SCN)2", "space_group": "C2/c", "property": "lattice thermal conductivity", "of": {"temperature_K": 300}, "method": {"name": "the phonons' Boltzmann equation with three-phonon, four-phonon and isotope scattering, and wave-like tunnelling between branches, on forces from r²SCAN+rVV10", "program": "The DFT code, phono3py 4.13 and FourPhonon 1.3, with our own scripts for the force constants", "known_error": "In our tests near 300 K, some in PBEsol, crystals that were too anharmonic for this method or had imaginary modes came out at 0.3 to 4 times the measured value."}, "notes": ["Wavevectors q are in the reciprocal axes of the conventional cell.", "The vibrations are calculated without spin–orbit coupling, which can shift them with such heavy atoms.", "The remaining notes are on the crystal's structure and ground state.", "The gap in r²SCAN+rVV10 is typically 20 to 30% too narrow, by our tests.", "With spin–orbit coupling a gap in r²SCAN+rVV10 is usually too narrow, so it needn't be nearer the real one than the gap without."], "caution": "Some of these results are doubtful; see the notes after them.", "structure": {"cell": {"a": 9.692, "b": 6.537, "c": 8.105, "beta": 91.86}, "sites": [["Pb", "4e", 0, 0.0987, 0.25], ["C", "8f", 0.1191, 0.3643, 0.8973], ["N", "8f", 0.0568, 0.2215, 0.9438], ["S", "8f", 0.2063, 0.4422, 0.3309]], "relaxed_in": "r²SCAN+rVV10", "starting_structure": "a measured one from the Crystallography Open Database"}, "values": {"conductivity_W_per_m_K": null}, "ground_state": {"method": "r²SCAN+rVV10", "program": "dft", "energy_above_hull_meV_per_atom": 250, "magnetic_order": "none"}, "notes_on_the_results": {"notes": ["The conductivity isn't settled, since the calculation gives its phonons a mean width of 13.4% of their frequencies, which is too wide for the method, whose limit is 8%. That width may be the method's error, since the crystal has stiff bonds, with phonons up to 2105 cm⁻¹, and where such bonds swing, as in a molecular ion, this method can overstate four-phonon scattering. Without four-phonon scattering, whose calculated rates are unsure once they are so high, the mean width would be 4.5%. The fitted force constants give no imaginary phonon.", "Much of the heat would pass by tunnelling between modes, which this method overestimates in a crystal of weakly bound layers, chains or molecules. The solution itself came to 0.78 W/(m K), as a mean over directions. That and the figures below may be far off, and count as no values. In our tests, crystals that were too anharmonic mostly came out at 0.4 to 0.9 times their measured conductivities, but CuI at 4 times. The force constants were fitted to the forces in 100 randomly displaced supercells, with Born charges found by perturbation theory with r²SCAN.", "By direction, the solution came to 0.75 W/(m K) along a, 0.82 along b and 0.77 along c, and its principal values are 0.61, 0.82 and 0.90. The lowest lies 41° from the normal to b and c. The lowest isn't settled, since much of it is tunnelling between modes, which this method overestimates across weakly bound layers or chains. The middle principal value, 0.82, may be too high, since 49% of it is tunnelling between modes, which this method overestimates across weakly bound chains or molecules.", "The heat capacity is 1.71 MJ/(m³ K). In displacements as large as classical thermal motion's, the cubic forces are 15% of the harmonic ones. The strongest bonds set that figure, which says little of a loosely held atom. Over all the modes, most of which carry little heat, the phonons' widths are on average 13.4% of their frequencies, and would be 4.5% without four-phonon scattering. Four-phonon collisions make 34% of the scattering of those that carry the heat.", "Half of the heat is carried by phonons below 32 cm⁻¹, and nine tenths below 113, in a spectrum that reaches 2105 and whose widest gap runs from 807 to 2053. Half is carried by free paths of over 7.0 nm, in modes that hold 0.85% of the heat capacity. Half is carried by phonons that are faster than 1.6 km/s, and half by those that live longer than 4.0 ps. These medians follow whichever modes still carry the heat, so more scattering can raise them.", "By frequency, in steps of 20 cm⁻¹ from zero, the shares of the heat are 20, 46, 17, 4, 2, 3, 2, 2 and 1%, with 4% above 180. By branch, counted from the lowest at each wavevector, the first 6 carry 24, 24, 24, 7, 3 and 3%, and the other 36 together 15%.", "These are the 8 modes with the largest shares of the heat on this mesh of 630 wavevectors, each with its number of equivalent wavevectors, its frequency, speed and lifetime, and their joint share: branch 3 at q = (0, 1/9, 0), ×2, 22 cm⁻¹, 3.7 km/s, 14 ps, 3.4%; branch 2 at q = (0, 0, 1/7), ×2, 12 cm⁻¹, 2.0 km/s, 45 ps, 3.4%; branch 3 at q = (1/5, 0, 0), ×2, 23 cm⁻¹, 3.4 km/s, 12 ps, 3.3%; branch 3 at q = (0, 0, 1/7), ×2, 21 cm⁻¹, 3.5 km/s, 12 ps, 2.9%; branch 3 at q = (0, 1/9, 1/7), ×4, 30 cm⁻¹, 3.4 km/s, 7.3 ps, 2.6%; branch 3 at q = (1/5, 1/9, 0), ×4, 35 cm⁻¹, 3.5 km/s, 5.9 ps, 2.6%; branch 1 at q = (0, 1/9, 0), ×2, 12 cm⁻¹, 2.0 km/s, 27 ps, 2.0%; branch 1 at q = (0, 0, 1/7), ×2, 9 cm⁻¹, 1.6 km/s, 39 ps, 1.9%. The modes nearest Γ also stand for the longer waves that the mesh misses, so their shares, and those of the lowest frequencies, depend on the mesh. The four-phonon rates are sampled at random, so the lifetime and share of a mode that is scattered mostly that way can be far off.", "It would be 47% higher without four-phonon scattering, the same with one isotope of each element, and the same by relaxation times, which treat every collision as resisting the flow. Tunnelling between modes gives 38% of it, or 0.29 W/(m K), which is left out of the shares of the heat above. Our own correction for the longest sound waves, which phono3py's mesh samples poorly, gives 9% of the conductivity. In grains of 100 nm, whose walls scatter every phonon, it is 0.71 W/(m K), or 91% as much. That includes 0.30 W/(m K) of tunnelling, which was calculated again with the walls' scattering added to the modes' widths. Of the heat in those grains, tunnelling aside, half is carried below 35 cm⁻¹ and nine tenths below 123, and the lowest three branches carry 68%. Tunnelling isn't calculated again for the mean values without four-phonon scattering and with one isotope of each element, but is held at 0.29 W/(m K).", "By the fitted force constants, the lowest optical mode at Γ is 31 cm⁻¹, moving the atoms mostly along a, with 92% of its kinetic energy on Pb; and the lowest mode of the waves that double the cell, at q = (0, 0, 1/2), is 25 cm⁻¹, moving the atoms mostly along a, with 83% of its kinetic energy on Pb and 11% on S. Under 40 cm⁻¹ the fit can be off by tens of cm⁻¹, and can hide a weak instability. A mode can be low because its atoms are heavy, so these shares needn't show which atom is held most loosely.", "At 300 K its phonons are strongly damped. Heat then also shifts their frequencies, which is left out, and can change the value by a third or more. The widths and the four-phonon share may be too high, and the conductivity too low, since the crystal has stiff bonds, with phonons up to 2105 cm⁻¹, and where such bonds swing, as in a molecular ion, this method can overstate four-phonon scattering.", "A separate calculation of its harmonic spectrum, by frozen waves, found no imaginary mode at its own wavevectors."]}, "run_times": {"this_property": ["Drawing of randomly displaced supercells: 1 s on 4 vCPUs (Intel Xeon).", "r²SCAN+rVV10 single point, 102 runs: from 5 s (56 atoms, 4 k-points) to 26 s (70 atoms, 6 k-points) on 16 vCPUs (Intel Xeon), summing to 20 min.", "r²SCAN+rVV10 single point, 2 runs (42 atoms, 4 k-points): 19 to 20 s each on 4 vCPUs (Intel Xeon).", "r²SCAN DFPT permittivity and Born charges with their ground state (14 atoms, 60 k-points, further k-points of its own for the field's response): 21 s on 16 vCPUs (Intel Xeon).", "phono3py and FourPhonon, phonon Boltzmann transport with three-phonon scattering and randomly sampled four-phonon processes, after a fit of force constants to given forces (14 atoms, 630 three-phonon q-points): 8.3 min on 16 vCPUs (AMD EPYC).", "Together these used 7.8 vCPU-hours."]}}